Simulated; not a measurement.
{"material": "amorphous HfO₂", "defect": "interstitial K", "method": "These results are calculated by density functional theory, in the hybrid HSE06 unless a key names another functional. The film is modelled by 6 periodic cells, with no surface, which were chosen from 12 for a low energy and a wide gap. First the learned potential PET-MAD-S 1.6 quenched them from the melt at about 70 K/ps, with springs to keep hot anions from pairing. r²SCAN then aged each by keeping whichever of over 100 local disturbances lowered it, and r²SCAN+rVV10 relaxed it to zero stress. Plain r²SCAN then relaxed its atoms once more. Each site is a random hollow of a cell. The film only relaxes about the defect, and isn't melted or annealed with it, so an impurity that was there during growth may be bonded otherwise. The search can move the defect by a bond or more, and to another place at each charge. Our plane-wave PAW DFT code relaxed each charge at fixed volume and spin, first in r²SCAN (500 eV) from distorted starts and from the neighbouring charges' structures, and then in HSE06 (450 eV) from the best of those, at Γ. Spin–orbit coupling and zero-point motion are left out. Charged cells have Kumagai and Oba's correction, and vertical levels that of Gake et al., both in our own code, with the film's dielectric constants from perturbation theory in r²SCAN, at Γ in one to three of its cells.", "known_error": "In our tests, mostly on vacancies, H and main-group guests in oxides and nitrides, a site's thermodynamic level in HSE06 moved by 0.05 eV in VASP at the same structures (root mean square), by 0.2 in a cell four times as large, and by 0.2 with 60% more starts, which moved a mean of six sites by 0.1. Most hardly moved, and a few by 1 eV or more. Those starts moved HSE06's vertical levels by 0.4 eV, and formation energies in both HSE06 and r²SCAN by 0.2, apart from two sites in Si₃N₄. Where we compared them, HSE06's gaps of such cells lay from about 1.5 eV under measured ones (SiO₂ and AlN) to about 1 over (Nb₂O₅), so whether a level near an edge is in a real film's gap isn't settled.", "check_against_measurements": "In HSE06, eleven vertical levels in amorphous oxides were 0.9 eV from measured absorption, photoemission and detrapping energies (root mean square), which misses our bar of 0.6, though an absorption also has the attraction that these leave out. The error in a change was 1.2 eV, against 2.1 for predicting none. HSE06's thermodynamic levels in two silicate glasses failed against redox potentials in melts: under 80% of pairs were in order, and changes were worse than predicting none. A melt compensates each charge and these cells don't, and the errors follow the defect's charge, by about 1 eV for each unit.", "definitions": "A level is the Fermi level at which two relaxed charges are equal in energy, whatever barrier lies between them. A vertical level keeps the atoms of its first charge, and has no attraction between electron and hole. Each method's edges are its own highest filled and lowest empty levels of the same cell with nothing added. They can be tail states, and they and the film's own traps can lie on the miscoordinated atoms that a fast quench leaves. U is the level at which a charge gains an electron less that at which it loses one. It is given only at sites where every carrier is on or beside the defect, and the spin on the K changes in both steps with no bond between anions made or broken, so its mean needn't be the difference of the mean levels. A carrier counts as spread if under about half of it lies in a sphere of 15 atoms' volume. So small a cell can't hold a shallow, hydrogen-like state. A state with no unpaired electron is spin-restricted. Each method has its own state of each charge, which is the lowest that it found, except that one with a spread carrier has to be 0.7 eV lower to count, and one with a carrier trapped elsewhere 0.5 eV. Charges that weren't tried can be lower, as the film itself can trap further carriers. A bond is any contact within 0.45 Å of the covalent radii's sum that no third atom bridges at over 80°. Formation energies have the Fermi level at the method's own valence edge, and exchange atoms with bcc K. They leave out what the glass itself gained, where undoing the defect shows a gain. If the K held all the change, its formal valence would be the charge. An atom's spin or share is that in its Voronoi cell.", "charges_tried": ["+1", "0"], "site": "2 of 6", "caution": "Some of these results are doubtful; see the notes after them.", "place_angstrom": [2.12, 9.13, 4.43], "the_host_cells_atoms_by_number_of_bonds_in_r2scan": {"Hf": {"6": 9, "7": 20, "8": 6, "9": 1}, "O": {"2": 1, "3": 37, "4": 32, "5": 2}}, "structure_before_relaxing_made_from_the_r2scan_host": {"lattice_angstrom": [[10.716, 0.198, -0.135], [0.195, 10.856, 0.181], [-0.131, 0.181, 10.721]], "positions_angstrom": {"Hf1": [1.67, 3.96, 5.41], "Hf2": [6.84, 9.04, 3.73], "Hf3": [1.4, 0.49, 5.13], "Hf4": [10.37, 1.7, 2.47], "Hf5": [6.75, 5.89, 2.44], "Hf6": [5.94, 1.47, 8.75], "Hf7": [9.3, 11.17, 10.78], "Hf8": [10.06, 5.91, 7.61], "Hf9": [9.34, 3.9, 4.69], "Hf10": [2.89, 4.46, 9.14], "Hf11": [5.9, 4.32, 7.35], "Hf12": [5.94, 4.17, 10.67], "Hf13": [2.96, 1.64, 7.52], "Hf14": [10.06, 9.2, 4.92], "Hf15": [5.26, 6.97, 9.06], "Hf16": [3.14, 9.58, 9.57], "Hf17": [7.66, 6.71, 5.67], "Hf18": [6.6, 9.41, 0.5], "Hf19": [2.44, 4.19, 1.81], "Hf20": [4.82, 9.37, 6.46], "Hf21": [9.97, 4.2, 0.06], "Hf22": [1.61, 8.99, 2.24], "Hf23": [10.19, 6.52, 2.88], "Hf24": [7.77, 9.19, 8.01], "Hf25": [6.88, 1.93, 2.2], "Hf26": [0.23, 10.12, 8.13], "Hf27": [4.4, 6.13, 4.87], "Hf28": [4.11, 7.13, 1.28], "Hf29": [2.0, 7.46, 6.84], "Hf30": [1.72, 1.21, 0.14], "Hf31": [8.98, 7.84, 10.76], "Hf32": [9.47, 2.66, 7.6], "Hf33": [4.57, 2.64, 4.63], "Hf34": [1.31, 6.86, 10.36], "Hf35": [4.22, 10.75, 2.73], "Hf36": [7.54, 0.67, 5.51], "O37": [5.91, 6.32, 6.53], "O38": [1.08, 9.46, 6.24], "O39": [8.3, 10.36, 4.19], "O40": [10.89, 7.74, 1.1], "O41": [1.42, 5.94, 8.25], "O42": [3.9, 3.96, 0.49], "O43": [8.36, 4.91, 6.44], "O44": [4.77, 8.72, 10.52], "O45": [1.63, 2.27, 1.87], "O46": [2.92, 12.92, 5.52], "O47": [9.86, 4.17, 8.78], "O48": [5.77, 6.01, 0.48], "O49": [3.08, 4.05, 3.8], "O50": [10.38, 2.18, 0.23], "O51": [2.34, 2.45, 9.4], "O52": [8.77, 2.79, 3.06], "O53": [10.02, 6.48, 9.68], "O54": [5.26, 10.09, 4.49], "O55": [4.22, 5.5, 7.98], "O56": [8.57, 6.46, 1.55], "O57": [6.48, 1.84, 4.32], "O58": [3.57, 8.38, 7.98], "O59": [6.67, 10.97, 7.29], "O60": [7.33, 10.84, 9.79], "O61": [0.13, 5.08, 4.43], "O62": [7.0, 8.8, 5.87], "O63": [0.42, 2.4, 4.34], "O64": [8.83, 2.14, 5.75], "O65": [1.35, 4.74, 10.56], "O66": [10.68, 10.97, 4.02], "O67": [6.36, 8.0, 1.96], "O68": [7.37, 2.75, 7.96], "O69": [8.59, 9.35, 1.06], "O70": [3.64, 8.67, 2.54], "O71": [2.53, 3.62, 7.25], "O72": [4.54, 1.8, 2.78], "O73": [8.55, 0.98, 1.52], "O74": [10.65, 4.05, 6.44], "O75": [2.51, 5.83, 5.66], "O76": [3.22, 0.0, 0.67], "O77": [6.55, 5.36, 8.98], "O78": [4.63, 5.95, 2.85], "O79": [8.79, 7.82, 4.11], "O80": [1.26, 8.44, 8.75], "O81": [4.18, 0.38, 8.78], "O82": [0.54, 10.55, 1.32], "O83": [3.32, 10.74, 6.54], "O84": [2.19, -0.24, 3.37], "O85": [8.21, 5.38, 3.88], "O86": [5.37, 4.34, 5.25], "O87": [2.31, 6.24, 1.68], "O88": [6.34, 3.89, 2.11], "O89": [6.27, 7.04, 4.18], "O90": [4.9, 2.24, 6.76], "O91": [5.87, 8.63, 8.04], "O92": [10.81, 4.87, 1.8], "O93": [6.27, 1.91, 0.17], "O94": [0.72, 1.14, 7.0], "O95": [8.09, 4.01, 0.23], "O96": [6.27, 10.57, 2.16], "O97": [10.72, 7.36, 6.23], "O98": [2.37, 8.43, 0.4], "O99": [3.75, 7.97, 5.53], "O100": [9.25, 10.14, 6.7], "O101": [8.51, 7.34, 7.49], "O102": [0.61, 8.02, 3.7], "O103": [9.55, 9.42, 9.36], "O104": [4.92, 3.32, 8.99], "O105": [7.22, 8.08, 9.89], "O106": [3.35, 6.57, 10.04], "O107": [1.63, 10.9, 9.43], "O108": [9.58, 1.03, 8.72], "K109": [2.12, 9.13, 4.43]}}, "gap_in_hse06_ev": 5.43, "gap_in_r2scan_ev": 4.33, "levels": [{"charges": "+1/0", "above_valence_edge_in_hse06_ev": 4.15, "below_conduction_edge_in_hse06_ev": 1.29, "above_valence_edge_in_r2scan_ev": 3.38, "notes_on_hse06": ["Here a carrier lies mainly on the film's atoms beyond the defect's first neighbours at charge 0, in a trap that the film has anyway or that the defect made."]}], "states_in_hse06": [{"charge": "+1", "unpaired_electrons": 0, "lowest_of_the_charges_tried_at_fermi_levels": "below 4.15 eV", "correction_included_in_hse06_ev": 0.26, "bonds_of_the_added_K": "O at 2.32, O at 2.36, O at 2.46, O at 2.56, O at 2.62, O at 2.69, O at 2.91, O at 3.13 Å", "unpaired_electrons_tried_in_either_method": [0], "starts": {"HSE06": 3, "r²SCAN": 10}, "largest_force_ev_per_angstrom": 0.017, "relaxed_positions_of_atoms_that_moved_over_0.15_angstrom": {"Hf1": [1.82, 4.02, 5.42], "Hf4": [10.31, 1.88, 2.44], "Hf5": [6.9, 5.85, 2.27], "Hf7": [8.84, 11.58, 10.76], "Hf8": [10.21, 5.93, 7.6], "Hf9": [9.56, 4.03, 4.65], "Hf10": [2.87, 4.38, 9.33], "Hf11": [5.24, 4.27, 7.33], "Hf14": [9.9, 9.57, 4.84], "Hf15": [5.37, 6.92, 9.25], "Hf21": [9.85, 4.4, 0.05], "Hf22": [1.47, 9.3, 2.02], "Hf23": [10.09, 6.68, 2.88], "Hf25": [6.92, 1.9, 2.46], "Hf27": [4.76, 6.13, 4.88], "Hf29": [2.42, 7.08, 7.25], "Hf30": [1.26, 1.19, -0.09], "Hf31": [9.11, 8.07, 10.68], "Hf32": [9.8, 2.59, 7.57], "Hf33": [4.5, 2.5, 4.6], "Hf34": [1.34, 6.79, 10.5], "Hf36": [7.57, 0.99, 5.84], "O37": [6.11, 6.0, 6.46], "O38": [0.84, 9.65, 6.17], "O39": [8.1, 10.56, 4.37], "O41": [1.51, 5.74, 8.52], "O43": [8.79, 5.08, 6.29], "O45": [1.51, 2.23, 1.66], "O49": [3.06, 3.84, 3.72], "O50": [10.04, 2.39, 0.32], "O51": [2.03, 2.52, 9.28], "O52": [8.74, 2.93, 3.12], "O55": [4.06, 5.79, 8.02], "O56": [8.55, 6.89, 1.6], "O58": [3.55, 8.62, 8.0], "O59": [6.47, 10.78, 7.2], "O60": [7.19, 10.68, 9.66], "O61": [0.36, 5.24, 4.41], "O63": [0.52, 2.57, 4.26], "O64": [9.05, 2.33, 5.71], "O65": [1.32, 4.65, 10.68], "O66": [10.59, 11.23, 3.99], "O68": [7.71, 2.05, 7.76], "O69": [8.57, 9.54, 0.94], "O71": [3.05, 3.65, 7.32], "O73": [8.55, 0.95, 1.78], "O74": [10.96, 4.06, 6.54], "O75": [2.89, 5.66, 5.74], "O76": [2.8, -0.05, 0.69], "O77": [6.33, 5.14, 8.94], "O79": [8.83, 7.96, 4.25], "O80": [1.29, 8.37, 8.88], "O82": [0.28, 10.67, 1.16], "O85": [8.44, 5.49, 3.75], "O86": [5.22, 4.19, 5.24], "O89": [6.47, 6.98, 4.12], "O90": [5.03, 2.14, 6.8], "O91": [5.89, 8.38, 7.99], "O92": [10.64, 5.0, 1.8], "O93": [6.95, 1.93, -0.11], "O95": [7.98, 4.61, 0.49], "O97": [11.28, 7.15, 6.4], "O99": [3.97, 7.83, 5.68], "O100": [9.14, 10.36, 6.78], "O101": [8.73, 7.45, 7.36], "O102": [0.31, 8.45, 3.48], "O103": [9.48, 9.46, 9.2], "O104": [4.87, 3.15, 9.1], "O107": [1.82, 10.94, 9.14], "O108": [10.03, 1.13, 9.03], "K109": [2.17, 7.22, 4.12]}}, {"charge": "0", "unpaired_electrons": 1, "carriers": "some trapped elsewhere in the film", "lowest_of_the_charges_tried_at_fermi_levels": "above 4.15 eV", "bonds_of_the_added_K": "O at 2.31, O at 2.37, O at 2.45, O at 2.54, O at 2.70, O at 2.78, O at 2.80 Å", "atoms_with_most_spin": [{"atom": "Hf18", "spin": 0.28, "from_the_added_atom_angstrom": 6.0, "bonds": "O at 2.00, O at 2.04, O at 2.05, O at 2.08, O at 2.14, O at 2.29 Å"}, {"atom": "Hf35", "spin": 0.16, "from_the_added_atom_angstrom": 4.2, "bonds": "O at 2.00, O at 2.06, O at 2.11, O at 2.16, O at 2.17, O at 2.18 Å"}, {"atom": "Hf16", "spin": 0.13, "from_the_added_atom_angstrom": 5.7, "bonds": "O at 2.01, O at 2.05, O at 2.05, O at 2.06, O at 2.06, O at 2.20 Å"}], "other_minima": [{"uncorrected_energy_over_this_in_hse06_ev": 0.45, "unpaired_electrons": 1}], "unpaired_electrons_tried_in_either_method": [1], "starts": {"HSE06": 3, "r²SCAN": 23}, "largest_force_ev_per_angstrom": 0.02, "relaxed_positions_of_atoms_that_moved_over_0.15_angstrom": {"Hf1": [1.85, 4.06, 5.4], "Hf4": [10.31, 1.86, 2.42], "Hf5": [6.91, 5.84, 2.31], "Hf7": [8.85, 11.51, 10.74], "Hf8": [10.25, 5.96, 7.6], "Hf9": [9.6, 4.02, 4.66], "Hf10": [2.88, 4.37, 9.36], "Hf11": [5.23, 4.29, 7.35], "Hf12": [5.94, 4.04, 10.77], "Hf14": [9.94, 9.57, 4.85], "Hf15": [5.39, 6.89, 9.27], "Hf16": [3.42, 9.82, 9.9], "Hf17": [7.83, 6.72, 5.69], "Hf19": [2.31, 4.08, 1.82], "Hf20": [4.81, 9.47, 6.57], "Hf21": [9.83, 4.4, 0.04], "Hf22": [1.49, 9.28, 1.95], "Hf23": [10.13, 6.68, 2.87], "Hf25": [6.95, 1.87, 2.49], "Hf26": [0.3, 9.97, 8.17], "Hf27": [4.78, 6.17, 4.94], "Hf29": [2.41, 7.15, 7.31], "Hf30": [1.19, 1.18, -0.13], "Hf31": [9.08, 8.08, 10.69], "Hf32": [9.86, 2.58, 7.57], "Hf35": [4.23, 10.66, 2.61], "Hf36": [7.6, 0.98, 5.87], "O37": [6.15, 6.0, 6.5], "O38": [0.89, 9.64, 6.17], "O39": [8.15, 10.55, 4.43], "O41": [1.52, 5.7, 8.5], "O43": [8.84, 5.1, 6.3], "O44": [4.83, 8.49, 10.56], "O45": [1.46, 2.22, 1.65], "O49": [3.07, 3.83, 3.69], "O50": [10.01, 2.38, 0.3], "O51": [2.02, 2.5, 9.26], "O54": [5.13, 9.97, 4.47], "O55": [4.06, 5.83, 8.02], "O56": [8.57, 6.86, 1.61], "O57": [6.51, 1.9, 4.47], "O58": [3.42, 8.76, 8.14], "O59": [6.48, 10.8, 7.23], "O60": [7.15, 10.67, 9.68], "O61": [0.4, 5.24, 4.37], "O63": [0.54, 2.56, 4.25], "O64": [9.07, 2.33, 5.73], "O65": [1.28, 4.66, 10.66], "O66": [10.63, 11.22, 3.98], "O68": [7.77, 2.03, 7.8], "O69": [8.55, 9.53, 0.97], "O71": [3.06, 3.67, 7.32], "O72": [4.63, 1.69, 2.75], "O73": [8.56, 0.94, 1.76], "O74": [10.99, 4.05, 6.52], "O75": [2.91, 5.69, 5.72], "O76": [2.72, -0.02, 0.73], "O77": [6.34, 5.1, 8.98], "O79": [8.86, 7.95, 4.27], "O80": [1.01, 8.15, 8.76], "O82": [0.25, 10.65, 1.15], "O85": [8.47, 5.49, 3.75], "O86": [5.22, 4.22, 5.24], "O89": [6.5, 6.99, 4.16], "O90": [5.08, 2.19, 6.8], "O91": [5.82, 8.41, 8.04], "O92": [10.66, 4.95, 1.8], "O93": [6.91, 1.91, -0.08], "O95": [7.96, 4.57, 0.52], "O96": [6.37, 10.58, 2.27], "O97": [11.31, 7.1, 6.32], "O99": [3.97, 7.84, 5.82], "O100": [9.18, 10.35, 6.81], "O101": [8.76, 7.47, 7.4], "O102": [0.31, 8.45, 3.44], "O103": [9.44, 9.55, 9.27], "O104": [4.85, 3.17, 9.13], "O106": [3.36, 6.44, 10.18], "O107": [1.81, 10.82, 9.22], "O108": [10.07, 1.12, 9.03], "K109": [2.19, 7.35, 4.2]}}], "notes_on_the_results": {"caution": ["This cell began to crystallise in the search, at one charge or more, by the strength of its Bragg reflections. So its levels and bonds needn't be an amorphous film's, and its searched states are given no formation energy."]}}